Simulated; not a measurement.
{"formula": "Ba3Au2Sn3", "space_group": "Cmcm", "property": "electric field gradients and quadrupole couplings", "method": {"name": "r²SCAN", "program": "dft", "known_error": "These runs use's own PAW data, which differ from the ground state's."}, "notes": ["The gradients are for atoms at rest. Vzz is the tensor's principal value of largest size. A coupling is the size of eQVzz/h, for the isotope's tabulated quadrupole moment Q (Stone, IAEA, INDC(NDS)-0833, 2021). A site's number counts its element's sites in the structure's order.", "Spin–orbit coupling is left out, which can move the gradients at and beside Au and Sn. In our tests it moved some heavy elements' by next to nothing, and Bi's in Bi₂Se₃ by over half.", "At Ba1, Ba2, Sn1 and Sn2, a coarser mesh of k-points may change the gradient by up to a quarter, or by 0.04 × 10²¹ V/m² where it is small."], "caution": "Some of these results are doubtful; see the notes after them.", "values": {"sites": {"Ba1": {"Vzz_1e21_V_per_m2": -5.16, "asymmetry": 0.67, "isotope": "137Ba", "quadrupole_coupling_size_MHz": 29.5, "highest_NQR_line_MHz": 15.8}, "Ba2": {"Vzz_1e21_V_per_m2": -4.1, "asymmetry": 0.85, "isotope": "137Ba", "quadrupole_coupling_size_MHz": 23.4, "highest_NQR_line_MHz": 13.0}, "Au": {"Vzz_1e21_V_per_m2": 39.2, "asymmetry": 0.34, "Vzz_axis": "at 88° to its shortest bond (to Sn)", "isotope": "197Au", "quadrupole_coupling_size_MHz": 518, "highest_NQR_line_MHz": 264}, "Sn1": {"Vzz_1e21_V_per_m2": 9.36, "asymmetry": 0.79}, "Sn2": {"Vzz_1e21_V_per_m2": -5.21, "asymmetry": 0.02}}}, "structure": {"cell": {"a": 4.731, "b": 12.77, "c": 17.853}, "sites": [["Ba", "4c", 0, 0.0691, 0.25], ["Ba", "8f", 0, 0.3546, 0.0964], ["Au", "8f", 0, 0.3529, 0.623], ["Sn", "4c", 0, 0.7802, 0.25], ["Sn", "8f", 0, 0.0829, 0.0523]], "relaxed_in": "r²SCAN", "starting_structure": "a calculated one from the Alexandria database"}, "ground_state": {"method": "r²SCAN", "program": "dft", "energy_above_hull_meV_per_atom": 43, "magnetic_order": "none"}, "notes_on_the_results": {"notes": ["By Löwdin's projections in the DFT code, Au's d orbitals hold 9.67 electrons, and dxy + dx²−y² − (dxz + dyz)/2 − dz² is −0.05, with z along the axis of Vzz. These counts move charge from anions to cations, so they compare only between sites with like neighbours, and to about 0.03 electron. A positive imbalance makes Vzz more positive, but uneven p orbitals, which aren't counted, often outweigh it.", "The gradient at Au is less sure than the known error says. Those of linear gold(I) were 11 to 38% too small, and those of square-planar gold(III) up to 1.9 mm/s off, most of all where the measured one is near zero.", "Where the asymmetry is near 1, Vzz's sign and axis say little."]}, "run_times": {"this_property": ["r²SCAN single point with electric field gradients (16 atoms, 450 k-points): 2.6 min on 4 vCPUs (Intel Xeon).", "r²SCAN single point with electric field gradients on a coarser k-mesh as a check (16 atoms, 192 k-points): 4.0 min on 4 vCPUs (Intel Xeon).", "r²SCAN single point (16 atoms, 192 k-points): 19 s on 16 vCPUs (AMD EPYC).", "Together these used 31 vCPU-minutes."]}}